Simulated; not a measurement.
{"formula": "Mn2TaO5", "space_group": "Cmcm", "property": "magnetocrystalline anisotropy and orbital moments", "method": {"name": "r²SCAN with spin–orbit coupling, by second variation with a local stand-in for r²SCAN's exchange–correlation kernel in the spins' response", "program": "dft", "known_error": "On 20 ferromagnetic metals in our tests, given their measured structures and orders, it had the measured easy direction for 15 and the anisotropy constant within a factor of two for 10, but another order can reverse its sign."}, "notes": ["These values belong to the calculated collinear order, which may well not be the real one, and another order would have others.", "The finest k-mesh has 1,536 points, with 118 empty bands and a smearing of 0.1 eV.", "An element's sites are numbered as they come in the structure.", "The remaining notes are on the crystal's structure and ground state.", "r²SCAN+U can choose the wrong magnetic order, or give one to a crystal that really has none."], "caution": "The crystal's structure or ground state is in some doubt; see the notes after the results.", "structure": {"cell": {"a": 3.813, "b": 10.196, "c": 10.484}, "sites": [["Mn", "8f", 0, 0.1443, 0.0547], ["Ta", "4c", 0, 0.8346, 0.25], ["O", "4c", 0, 0.2838, 0.25], ["O", "8f", 0, 0.0349, 0.623], ["O", "8f", 0, 0.292, 0.5842]], "relaxed_in": "r²SCAN+U (U = 1.7 eV on Mn)", "starting_structure": "a calculated one from the Alexandria database"}, "values": {"anisotropy_constant_MJ_per_m3": null}, "ground_state": {"method": "r²SCAN+U", "program": "dft", "energy_above_hull_meV_per_atom": 88, "magnetic_order": "ferromagnetic", "kind_of_order_is_decided_in_this_method": false}, "notes_on_the_results": {"notes": ["None of the figures below is given as a value, since it is an oxide or a halide that comes out as a metal, which is often false and then spoils the anisotropy.", "Spin–orbit coupling is added to the collinear state by second variation. In r²SCAN the spin moments within atomic spheres are Mn 3.71, Ta 0.04, O1 0.05, O2 0.04, O3 0.03 μB. This calculation leaves out the U, so its moments and gap differ from the ground state's. The net spin moment gives μ₀M = 1.03 T.", "The easiest direction comes out as c. Spins along b cost 0.092 meV per magnetic atom more, and along a, the hardest, 0.111. The barrier between the first two is K = 0.289 MJ/m³, to within about 0.012 from the k-points and their smearing.", "Orbital moments within atomic spheres, in second variation, with the spins along c and then along b, and positive where parallel to the atom's spin: Mn −0.017 and −0.008; Ta −0.008 and −0.011; O3 0.003 and 0.001 μB.", "The remaining notes are on the crystal's structure and ground state.", "The crystal comes out as a metal with its U, which suits insulators: a U favours moments, and an order of charges or orbitals that would open a gap can be missed."]}, "run_times": {"this_property": ["r²SCAN single point with force-theorem magnetic anisotropy, 2 runs (16 atoms, 192 k-points, spin-polarised): 46 s and 2.5 min (1,536-point k-mesh for the non-self-consistent bands) on 16 vCPUs (AMD EPYC).", "pymatgen, Ewald sums of magnetic dipoles: 1 s on 4 vCPUs (AMD EPYC).", "Together these used 53 vCPU-minutes."]}}